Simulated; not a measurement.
{"formula": "Ba6AgP", "space_group": "P-31c", "property": "orbital make-up of the electronic states", "method": {"name": "r²SCAN, with Löwdin's projections of the states", "program": "our DFT code", "known_error": "In our tests on 61 crystals, our DFT code and VASP agreed within 0.05 eV on a centre and 1 point on a share nine times in ten, but another choice of orbitals often changes a share by 10 to 60% of itself, and typically moves a centre by 0.1 eV, or by 0.3 for an early metal's d and 0.7 for a metal's p."}, "notes": ["Our DFT code projects the states on free atoms' orbitals, made orthogonal by Löwdin's method, and our own script averages over energy, so counts and shares are approximate.", "A shell's centre is the mean energy of the middle 80% of its filled states, over all its element's atoms, and its marks are the means around their 10% and 90% points. Its count includes its share of the bonds, so a formally empty shell has one too.", "Energies are from the Fermi level, and states are counted down to −12 eV, or −17 for Ba 5p and P 3p. A shell may have gaps between its marks, so its centre is a mean and needn't be a level. Weight in a distant band can pull a mark far out, and the centre too.", "Densities of states are of both spins, and are converged to about 5%, except beside narrow peaks and in dips. Those at the Fermi level are averaged over about 0.1 eV, so beside a steep edge they take in its tail.", "The rest of the states lies in shells that aren't named, such as most elements' outer s, or in no orbital, as between the atoms. Most metals' empty p shells aren't projected on, so their neighbours' counts and shares take in part of that weight.", "The empty d shell of Ba is projected on for the shares, and not for the counts.", "The d shell of Ba is wide enough to take in part of the neighbours' states, so its weight at the Fermi level can be too high.", "These states are calculated without spin–orbit coupling, which would split Ba 5p.", "The remaining notes are on the crystal's structure and ground state.", "r²SCAN can give a metal moments that are too large, or that the real one lacks, and can choose the wrong order."], "structure": {"cell": {"a": 8.071, "c": 15.467}, "sites": [["Ba", "12i", 0.0014, 0.3183, 0.6219], ["Ag", "2c", "1/3", "2/3", 0.25], ["P", "2b", 0, 0, 0]], "relaxed_in": "r²SCAN", "starting_structure": "a calculated one from the Alexandria database"}, "values": {"filled_shells": {"Ba 5p": {"electrons_per_atom": 6.0, "centre_eV": -14.61, "lower_mark_eV": -14.8, "upper_mark_eV": -14.5}, "Ag 4d": {"electrons_per_atom": 9.9, "centre_eV": -4.94, "lower_mark_eV": -5.0, "upper_mark_eV": -4.9}, "P 3p": {"electrons_per_atom": 5.0, "centre_eV": -2.07, "lower_mark_eV": -2.5, "upper_mark_eV": -1.1}}, "states_at_the_fermi_level_per_eV_per_atom": 0.65, "mean_states_per_eV_per_atom_in_ranges_from_the_fermi_level": {"−1.5 to 0 eV": 0.66, "−0.3 to 0 eV": 0.74, "0 to 0.3 eV": 0.92, "0 to 1.5 eV": 1.45}, "shares_at_the_fermi_level_percent": {"Ba 5d": 73, "P 3p": 3, "Ag 4d": 1, "the rest": 23}, "states_at_the_fermi_level_per_eV_per_atom_of_its_element": {"Ba 5d": 0.63, "Ag 4d": 0.027, "P 3p": 0.17}}, "ground_state": {"method": "r²SCAN", "program": "our DFT code", "energy_above_hull_meV_per_atom": null, "magnetic_order": "ferrimagnetic"}, "notes_on_the_results": {"notes": ["Within 1.5 eV of the Fermi level the density of states, per eV and atom and averaged over about 0.1 eV, is highest (2.03) at +1.00 eV. Within 1.5 eV of the Fermi level it is lowest (0.054) at the lower end of that range."]}, "run_times": {"this_property": ["Our DFT code, r²SCAN single point with density of states, 2 runs (16 atoms, 144 k-points, 500-point k-mesh for the density of states, spin-polarised): 6.9 to 9.7 min each on 16 vCPUs (Intel Xeon).", "Of these, the runs added for the analysis of the shells (methods run: r²SCAN) used 1.8 vCPU-hours.", "Of these, the runs added for the analysis of the Fermi level (methods run: r²SCAN) used 2.6 vCPU-hours.", "A calculation may also rest on runs that weren't added for it."]}}